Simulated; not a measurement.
{"formula": "Mg2Co3Ga", "space_group": "P6_3/mmc", "property": "magnetocrystalline anisotropy and orbital moments", "method": {"name": "r²SCAN with spin–orbit coupling, in the projected form, by second variation, summed by tetrahedra, without the spins' canting", "program": "dft", "known_error": "On 20 ferromagnetic metals in our tests, given their measured structures and orders, it had the measured easy direction for 16 and the anisotropy constant within a factor of two for 10, but another order can reverse its sign. r²SCAN has no unique form for spins that can tilt. On 60 random magnets with small cells, in the DFT code but with smearing, older PAW data and coarser k-meshes, the spin–orbit part in its multicollinear form, which we trust less, differed from the projected form's by a median of 21%, and had the other sign for 6."}, "notes": ["The anisotropy field is 2K/M, the magnetic hardness is √(K/μ₀M²), and the bound on the energy product is for a coercivity as large as that field.", "The anisotropy is for 0 K, and includes the dipolar energy. We haven't tested the orbital moments against measurements.", "The remaining notes are on the crystal's structure and ground state.", "r²SCAN puts the magnetic metals Cr, Fe and Co too low in energy beside many of their compounds, so one that has been made can seem unstable, most of all where that element is among its competing phases.", "r²SCAN can give a metal moments that are too large, or that the real one lacks, and can choose the wrong order."], "caution": "The crystal's structure or ground state is in some doubt; see the notes after the results.", "structure": {"cell": {"a": 4.895, "c": 8.021}, "sites": [["Mg", "4f", "1/3", "2/3", 0.0679], ["Co", "6h", 0.8296, 0.6592, 0.25], ["Ga", "2a", 0, 0, 0]], "relaxed_in": "r²SCAN", "starting_structure": "a calculated one from the Open Quantum Materials Database"}, "values": {"anisotropy_constant_MJ_per_m3": 1.21, "anisotropy_energy_meV_per_magnetic_atom": 0.21, "easy_axis": "c", "direction_is_clear_of_the_k_point_error": true, "anisotropy_field_T": 5.2, "magnetic_hardness_parameter": 2.09, "bound_on_the_energy_product_kJ_per_m3": 70, "spin_magnetisation_T": 0.59, "orbital_moments_μB": {"spins along c": {"Co": 0.086, "Ga": 0.002}, "spins along a": {"Co": 0.064, "Ga": -0.004}}}, "ground_state": {"method": "r²SCAN", "program": "dft", "energy_above_hull_meV_per_atom": 9, "magnetic_order": "ferromagnetic"}, "notes_on_the_results": {"notes": ["Spin–orbit coupling is added to the collinear state by second variation. In r²SCAN the spin moments within atomic spheres are Mg −0.07, Co 1.60, Ga −0.03 μB.", "The easy axis is c. Spins at right angles to it, along a, cost 0.210 meV per magnetic atom more, so K = 1.21 MJ/m³, to within about 0.03 from the k-points and how they are summed.", "In meV per magnetic atom, the energy along a less that along c is made of +0.220 from spin–orbit coupling in second variation with smearing, +0.012 from removing the smearing and −0.021 from the dipolar fields between the atoms (without a sample's shape). Half the change in each element's spin–orbit energy is Mg +0.001, Co +0.265, Ga −0.047. That splits what two elements cause together equally between them, and would add up to the first part if second order were exact.", "Orbital moments are means over a site's atoms, projected on orthogonalised (Löwdin) atomic orbitals, in second variation, and positive where parallel to the atom's spin.", "The dipolar part is summed over the spin density of the run without spin–orbit coupling. It leaves out each atom's field on itself, taking an atom to be all the points that lie nearest to it.", "In its projected form, r²SCAN sees the spin density only along the direction that is being tested, so a tilt of the spins away from that direction has no exchange field. Symmetry lets the spins cant when they lie along some of these directions. The projected form leaves out the energy of that canting, which can exceed the whole anisotropy, and reverse its sign.", "The finest k-mesh has 2,560 points. The directions' energies are summed on it by tetrahedra, which have no smearing but converge more slowly with the k-mesh. The density, the spin and orbital moments and the elements' shares have a Gaussian smearing of 0.1 eV. The PAW data and the cutoff, of 561 eV, are the defaults of the DFT code.", "The remaining notes are on the crystal's structure and ground state.", "The crystal lies 9 meV per atom above another structure of this formula, one from our own calculations in space group R-3m."]}, "run_times": {"this_property": ["r²SCAN single point (12 atoms, 320 k-points, spin-polarised): 25 s on 4 vCPUs (Intel Xeon).", "NumPy and SciPy, dipolar sum over the spin density: 7 s on 4 vCPUs (Intel Xeon).", "r²SCAN single point with force-theorem magnetic anisotropy, continued from the converged state (12 atoms, 320 k-points, 2,560-point k-mesh for the non-self-consistent bands, spin-polarised): 3.6 min on 4 vCPUs (Intel Xeon).", "Together these used 17 vCPU-minutes."]}}